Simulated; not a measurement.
{"material": "amorphous Si₉₂Zr₈ oxide", "nominal_atomic_percent": {"O": 66.67, "Si": 30.67, "Zr": 2.67}, "how_its_cells_were_made": "The learned potential PET-MAD-S 1.6 cooled 6 melts of about 100 atoms (starting temperature 4200 to 4500 K) at 92 to 99 K/ps, with its pressure corrected to DFT's, to 45% of their starting temperature, and then to 300 K in a few ps. VASP, in r²SCAN+rVV10 without spin, then relaxed each glass's atoms and volume at 0 K. Springs kept the hot anions from pairing. So fast a quench leaves more disorder than a real glass has, and the composition may really crystallise or unmix.", "cell": "Number 4 of 6. One cell's values scatter about the glass's.", "atoms_in_the_cell": {"O": 68, "Si": 31, "Zr": 3}, "structure": {"method": "A learned potential's quench, last relaxed in r²SCAN+rVV10 by our DFT code.", "cubic_cell_side_angstrom": 11.568, "positions_angstrom": {"O": [[2.72, 5.5, 7.2], [4.7, 3.89, 6.52], [7.63, 3.36, 7.16], [9.79, 7.58, 9.14], [6.43, 2.67, 4.98], [11.23, 0.2, 5.13], [9.44, 8.52, 6.21], [6.42, 4.93, 9.25], [9.94, 10.08, 2.9], [10.31, 1.27, 2.89], [0.49, 10.83, 2.17], [8.69, 6.07, 5.42], [8.94, 1.87, 5.53], [9.43, 3.7, 3.44], [7.83, 8.16, 4.1], [5.36, 5.06, 4.33], [6.12, 8.65, 8.86], [0.01, 8.23, 1.75], [4.51, 7.5, 7.06], [9.89, 0.05, 0.63], [8.34, 10.12, 8.86], [3.95, 4.0, 9.01], [6.99, 7.76, 6.55], [5.34, 1.47, 1.44], [10.34, 0.94, 7.55], [8.93, 4.05, 9.3], [6.42, 2.59, 9.32], [0.57, 8.97, 4.23], [5.95, 11.25, 8.95], [1.97, 9.89, 10.0], [7.51, 1.07, 0.09], [10.19, 6.61, 0.05], [7.75, 1.73, 2.62], [1.93, 4.28, 3.46], [5.52, 10.0, 6.7], [9.52, 6.86, 2.58], [3.91, 2.79, 4.23], [1.55, 1.74, 3.41], [7.04, 6.15, 2.58], [2.18, 7.82, 6.0], [2.17, 0.16, 8.16], [1.96, 6.85, 3.48], [2.54, 7.65, 8.73], [6.83, 9.89, 11.07], [0.19, 0.34, 9.76], [6.95, 0.71, 6.73], [11.51, 2.5, 5.51], [10.35, 4.39, 7.12], [11.31, 2.88, 9.05], [2.84, 7.91, 11.5], [2.16, 0.79, 5.66], [6.83, 10.9, 1.94], [9.39, 1.38, 9.96], [11.2, 5.41, 9.47], [4.41, 0.87, 7.09], [4.44, 6.27, 2.15], [4.9, 3.54, 11.28], [0.12, 9.91, 8.11], [9.45, 2.64, 0.86], [2.5, 2.74, 7.32], [5.72, 3.95, 2.07], [11.54, 5.58, 4.61], [0.53, 7.73, 10.34], [0.21, 5.63, 1.96], [5.15, 9.0, 1.37], [3.24, 2.92, 1.68], [7.73, 8.45, 1.48], [3.14, 8.96, 3.57]], "Si": [[2.96, 7.12, 7.26], [2.82, 1.15, 7.09], [10.74, 1.38, 9.08], [9.22, 2.44, 2.49], [2.03, 8.27, 10.16], [1.12, 10.82, 8.99], [7.42, 2.12, 6.13], [10.51, 11.43, 2.12], [10.8, 6.82, 10.14], [6.84, 9.98, 9.48], [0.99, 5.55, 3.38], [0.9, 1.28, 4.81], [5.77, 8.48, 7.28], [6.84, 0.89, 1.56], [4.79, 2.97, 1.2], [10.75, 6.83, 1.54], [5.35, 3.77, 9.77], [8.26, 7.62, 5.57], [5.68, 11.49, 7.37], [9.09, 1.31, 11.53], [5.64, 5.41, 2.77], [11.46, 9.43, 2.84], [5.1, 3.6, 4.99], [2.67, 2.9, 3.18], [2.01, 8.21, 4.43], [10.4, 1.34, 5.98], [3.42, 4.06, 7.49], [10.45, 4.21, 8.7], [6.63, 9.55, 1.07], [7.46, 3.75, 8.73], [8.02, 7.43, 2.68]], "Zr": [[9.84, 9.17, 8.02], [3.58, 7.99, 1.81], [9.96, 4.61, 5.19]]}}, "density": {"method": "The volume that VASP's r²SCAN+rVV10 gave after the learned potential's quench.", "known_error": "It was 4% from the measured density (root mean square) in 45 oxide glasses and dense films.", "g_per_cm3": 2.39}, "thermal_conductivity": {"method": "Calculated by the harmonic theory of Allen and Feldman, in r²SCAN+rVV10 without spin, by our plane-wave PAW DFT code. That relaxed the cell's atoms again at its volume, to 0.003 eV/Å, and found its force constants by perturbation theory, at 500 eV and Γ. They were interpolated to 4×4×4 wavevectors, with the long-ranged forces of the Born charges. A mode's diffusivity sums its couplings to the others by the heat flux, and we gave that sum's delta function a Gaussian's standard deviation of 1.4 meV, which is four spacings of the lower half of the modes. The modes have Bose–Einstein statistics, and the structure is frozen at every temperature. Anharmonicity, the long free paths of sound waves, any electrons' heat and a film's interfaces are left out.", "known_error": "It usually reads low, and it failed its check on films. For about 55 bulk oxide glasses at room temperature, it gave a median 0.8 of the measured value, and 0.65 to 1.1 for eight in ten. About a quarter of those were measured as diffusivities, which we multiplied by our own heat capacities. For 19 oxide and nitride films the median was 0.8 too, but that range was 0.5 to 1.6, and it predicted the changes between one laboratory's films no better than assuming none. In–Zn and In–Ga–Zn oxides read 0.45 to 0.75, and no oxide of Hf or Zr could be checked. Other temperatures are nearly unchecked, and the cold values can be much lower still, as Si₃N₄'s was at 100 K.", "at_300_k_w_per_m_k": 0.835, "along_x_y_and_z_at_300_k_w_per_m_k": [0.838, 0.783, 0.885], "by_temperature_w_per_m_k": {"100 K": 0.452, "150 K": 0.605, "200 K": 0.708, "250 K": 0.781, "300 K": 0.835, "400 K": 0.91, "500 K": 0.958, "600 K": 0.989}}, "dielectric_response": {"method": "Perturbation theory in r²SCAN+rVV10 by our DFT code, on a shifted 2×2×2 mesh, with the ions' part from the harmonic modes at Γ. One soft mode can dominate that part in a cell.", "known_error": "These weren't themselves checked against measurements. In 356 oxide cells both constants were a median 2% above those of a method in VASP, whose static constant erred by about 25% against measured oxides. That one was 1.6 to 1.8 times too high for five of nine films with much La or Zr, and only 0.4 to 0.6 of the four highest measured constants, those of Nb₂O₅, SrTa₂O₆, LaLuO₃ and a bismuth borate.", "electronic_dielectric_constant": 2.26, "static_dielectric_constant": 4.23, "mean_born_charges_e": {"O": -1.66, "Si": 3.23, "Zr": 4.14}}, "run_times": ["r²SCAN+rVV10 relaxation, perturbation theory with a field and Allen–Feldman sums in our DFT code (102 atoms): 494 s on 16 vCPUs (AMD EPYC)."]}